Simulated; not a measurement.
{"title": "Selective deposition: HfCl₄ [hafnium tetrachloride] on a layer of the inhibitor hexyne [3-hexyne] on Cu₂O(100) with 5.6 bridging OH per nm² (a model of copper's native oxide)", "layer": {"each_molecule_binds_by": "hexyne + H* → C₆H₁₁*", "molecules_in_the_full_cell": 4, "molecules_per_nm2": 2.8, "note": "The layer is taken as given here, whether or not it would form and last at a process's temperature."}, "notation": "A star marks what is bound to the surface, and an inhibitor's group is written as its formula in square brackets.", "series": [{"series": "Selective deposition: HfCl₄ [hafnium tetrachloride] on a layer of hexyne [3-hexyne] on each surface", "what_changes": "the surface"}, {"series": "Selective deposition: each precursor on a layer of hexyne [3-hexyne] on Cu₂O(100) with 5.6 bridging OH per nm² (a model of copper's native oxide)", "what_changes": "the precursor"}, {"series": "Selective deposition: HfCl₄ [hafnium tetrachloride] on a layer of each inhibitor on Cu₂O(100) with 5.6 bridging OH per nm² (a model of copper's native oxide)", "what_changes": "the inhibitor"}], "method": {"slab": "The slab was cut from the bulk crystal, with 4 planes of Cu, and an H on each outer O of both sides, so that every Cu is Cu(I) with two bonds. The whole slab was relaxed, and its lower half then held. Three anneals of 1.5 ps from 550 K in r²SCAN+rVV10 found no lower form. Learned potentials proposed the layer's packing. For this record DFT relaxed all but the 56 held atoms of the slab's 184 (Cu₆₄C₂₄H₅₆O₄₀), in a periodic cell of 11.96 by 11.96 Å at 90° (1.43 nm²) that is 30 Å high. Those atoms and that height are the full layer's.", "dft": "Plane-wave PAW DFT, with a cutoff of 540 eV (around which the plane waves fade out), the Γ point alone, Gaussian smearing of 0.01 eV and a dipole correction. Each gas is one molecule in a box, at the same cutoff. Structures were converged on r²SCAN+rVV10's own forces, to 0.05 eV/Å, or at worst 0.1, unless a doubt says otherwise, by our optimiser, in which a learned potential only chooses the next point. Each energy is then a single point with a search for lower electronic states, magnetic ones included. The values in HSE06-D3(BJ), optB88-vdW and rev-vdW-DF2 are such single points on r²SCAN+rVV10's structures, and not those methods' own minima or saddles.", "search": "The structures were proposed by the potential PET-MAD (PET-MAD-S 1.6, learned from r²SCAN without spin), with D3(BJ) added. For binding, the whole precursor was dropped on the layer from up to 30 starts, and the lowest were briefly annealed with the layer. A reaction's own start counts as bound too, unless the potential's way in to it has a hump that would hinder it. A lower start behind such a hump is noted, or listed as a reaction if it binds by over 1.8 eV. Each search's energies count from the lowest, in DFT, of a few forms of the layer alone, among them any lower one that it had itself made. These reactions were searched, unless a note says otherwise: the sort that is fastest on the clean face and up to two others, at the roomiest places that the layer leaves, and the likeliest of a few sorts of attack on the inhibitor. For each, the precursor was lowered into the layer from up to 30 starts, held with its bonds half made, and annealed. The lowest structures were climbed to saddles, or scanned along those bonds. Where the top was low, the precursor was also drawn back out by stages, to look for a higher point on its way in. DFT then converged the best path's top and its products, but didn't follow the path between them. A saddle has a negative curvature in DFT along the reacting bonds, and may have soft unstable motions besides. Where none was reached, the top is a structure that springs held, without the springs' energy, which can lie above or below the true saddle. Where the way in has a top too, the values are for the one whose free energy at 500 K is estimated to be higher, and each rate takes whichever is higher by its own method and temperature. One search or more was repeated with springs that keep the face's reacting atoms or the attacked inhibitor in place, as its first path had strayed. That can also bar a real path, such as one that pulls an atom out of the face. A second learned potential also annealed some of the best structures, and its structure is used where DFT found that clearly lower. A lower pose or path, or another reaction altogether, may exist.", "states": "All of these are r²SCAN+rVV10's, unless a key names another method. An atom's number is its place in the cell, and a bonded neighbour is any atom within about 1.3 times the sum of the covalent radii, which at a saddle can be a mere contact. Energies count from the surface before the step, with any arriving gas far away. A slab's gap and edges are those of the whole thin slab at its k-points, surface states and underside included, so they aren't the material's own. The dipole is the whole cell's, and is positive where its positive end is on top. The room above a site is the mean distance to the inhibitors' nearest heavy atom from points 1.5, 3 and 4.5 Å above it, each counted up to 6 Å. Positions are those of the precursor and the atoms that hold it, with the vacuum along +z.", "rates": "Rates are by transition-state theory, from each named method's energies on r²SCAN+rVV10's structures, with a value for each temperature. The spread is the range of the methods' logarithms. rev-vdW-DF2 and optB88-vdW are close kin, so their agreement shows little. Gases are ideal, with their translation, rigid rotation, symmetry number and spin. Calculated vibrations are r²SCAN+rVV10's harmonic ones, of the whole molecule and of the surface's light atoms that it engages. A small imaginary one counts as real, and any under 50 cm⁻¹ is raised to that. Vibrations from the clean face are r²SCAN+rVV10's harmonic ones for the same sort of state without the inhibitor, so they leave out any entropy that crowding takes. Estimated vibrations come from a rule of ours, which turns a gas's rigid motions into soft vibrations and is fitted to calculated ones, so their prefactors are only typical ones. On 919 calculated states, most of them outside that fit, it misses the free energy's thermal part by 12% on average (about 13-fold in a rate at 280 °C), and by far more with bulky ligands, so it's shifted to match a like calculated state where there is one. Every site is taken to cover 0.2 nm², to match the calculated one, to ignore its neighbours and to trap each molecule that strikes it while it's empty. Desorption follows from that by detailed balance. “At once” marks a constant over kT/h, about 10¹³ s⁻¹, where this theory fails and no spread is given. A reaction's rate is how fast an unreacted site is converted for good, if that were its only reaction. A product can fall back until its by-product leaves, or until a further step uses it up, which is assumed to take a second. Only the time that a site spends unreacted is counted, unless a reaction's note says otherwise, so a rate can exceed that step's. The rate includes the wait for a molecule, so it can't exceed the collisions, and methods that all reach that limit may still differ on the barrier. Tunnelling, other conformers and a weakly bound molecule's free gliding are left out, so the spread isn't the whole error. These are single steps on an ideal face, and not rates of growth. An unbonded top on the way in has a loose molecule's estimate, plus 0.14 eV at 500 K, which is the mean excess of six such tops' own vibrations on oxides."}, "known_errors": ["A second check judged r²SCAN+rVV10's mean errors by pass marks that we fixed beforehand. Its measurements are mostly of small molecules, and its desorptions mostly of weakly bound ones, near 200 K. The 55 free-energy barriers to desorption from metals were 22% off, mostly too high, which passes, but is no better than guessing one value for all (rev-vdW-DF2 was 30% off, mostly too low, and misses). Without Au and Ag r²SCAN+rVV10's error is 32%, which would miss. The 31 on bare oxides and graphite were 18% off, which passes (rev-vdW-DF2 was 29% off, and misses). The 20 prefactors of desorption were 1.5 decades off, mostly too high, which only just passes, but is no better than guessing one value for all. The 16 free-energy barriers to a first reaction on metals were 26% off, mostly too low, which misses (rev-vdW-DF2 was 26% off, mostly too low, and misses). The 14 free-energy barriers to a layer's decomposition on metals were 51% off, mostly too high, which misses, and is no better than guessing one value for all (rev-vdW-DF2 was 50% off, and misses). The worst was four times too high, in a perfect layer that left its fragments no free site, and 3 more layers gave no value. The 10 chances that a precursor reacts at a collision were 4.2 decades off, too high in 8, which misses, and is no better than guessing one value for all (rev-vdW-DF2 was 4.0 decades off, too high in 8, and misses). About half of those references are our estimates from the dose that saturates a face, whereas the calculation is for its best site. The 12 chances that H₂ or CH₄ reacts at a collision with a metal were 1.6 decades off, too high in 12, which passes (rev-vdW-DF2 was 1.0 decades off, too high in 10, and passes). The 43 full layers' densities were 27% off, which misses. On metals the outcome was right for 42 of 43 molecules that react on heating, and 18 of 27 that leave whole, which misses. Another 5 of its slowest cases hadn't ended. No rate was checked for a precursor of Mo, Ru or Hf, on a native oxide, or for any precursor on a layer.", "The layer is one packing in a small periodic cell, on an ideal slab, and a missing molecule repeats in every cell. A real layer has a range of gaps, and boundaries and dirt, and can spread aside to make room. A co-reactant can also change it, as by hydrolysing a silane's remaining ligands. So these numbers don't say whether a real film grows. No barrier in a layer has been checked against a measurement.", "Forty cases on layers were searched again, from another seed and with twice the effort. In r²SCAN+rVV10, 76 bound states moved by 0.06 eV on average (5% of the binding), and three were lower by 0.2 to 0.9 eV. 126 reactions' tops moved by 0.15 eV (13% of their mean distance from the gas's level): 12 were lower by 0.2 to 1.3 eV, and 14 higher by 0.2 to 1.0. Both searches share their potentials and their rules for sites, and can miss the same path.", "Outside the rates, energies are electronic ones, extrapolated to no smearing, with no zero-point, thermal or entropy terms and no spin–orbit coupling. They hold for this slab and coverage, and the slab's size wasn't varied for this case.", "These are calculated steps on ideal slabs, and no forecast of whether or where a film grows, even where the methods agree. A rule that we built on such steps called 22 of 50 published cases of selective deposition rightly (44%), where always saying “no selectivity” gets 25."], "doubts": ["A real native oxide is disordered, can have Cu(II) at its top, and has the metal beneath it. This slab has none of those, and no Cu that lacks a bond."], "on_the_layer_with_one_molecule_missing": {"the_layer_alone": {"room_above_the_roomiest_site_Å": 3.8, "gap_eV": {"r²SCAN+rVV10": 1.14, "HSE06-D3(BJ)": 2.36}, "band_edges_from_the_vacuum_eV": {"r²SCAN+rVV10": {"highest_filled": -3.79, "lowest_empty": -2.65}, "HSE06-D3(BJ)": {"highest_filled": -4.55, "lowest_empty": -2.19}}, "dipole_e_Å": 0.3}, "binding": {"value": {"quantity": "adsorption energy of the whole precursor, which is negative where it binds", "eV": {"r²SCAN+rVV10": -1.43, "HSE06-D3(BJ)": -1.2, "optB88-vdW": -1.22, "rev-vdW-DF2": -0.95}, "agreement": "The slab's 4 methods with dispersion agree on the sign, and span 0.48 eV, or 34% of r²SCAN+rVV10's value."}, "held_by": "bonding of its Hf to the face's O and hydrogen bonding of its Cl to the face's H", "shortest_distances_Å": {"its Cl to the face's H": 2.32, "its Hf to the face's O": 2.11}, "height_of_its_Hf_above_the_undisturbed_layer's_highest_heavy_atom_Å": -2.1, "bader_charge_of_the_bound_molecule_e": -0.12, "changes_among_the_surface's_own_bonds": "Cu95–O103 parted"}, "reactions": [{"sort": "exchange of its Cl with the face's O–H", "equation": "O–H* + HfCl₄ → O–HfCl₃* + HCl", "outcome": "DFT converged a saddle. On the way in between the inhibitors, the potential found no hump that lay above both its own top of the reaction and a level 1.1 eV under the gas.", "doubts": ["Some of these results are doubtful; see the notes after them."], "values": [{"quantity": "energy of the saddle, from the layer and the gas apart", "eV": {"r²SCAN+rVV10": -1.21, "HSE06-D3(BJ)": -1.24, "optB88-vdW": -1.04, "rev-vdW-DF2": -0.83}, "agreement": "The slab's 4 methods with dispersion agree on the sign, and span 0.41 eV, or 34% of r²SCAN+rVV10's value."}, {"quantity": "barrier, from the bound precursor to the saddle", "eV": {"r²SCAN+rVV10": 0.22, "HSE06-D3(BJ)": -0.04, "optB88-vdW": 0.17, "rev-vdW-DF2": 0.13}, "agreement": "The slab's 4 methods with dispersion disagree on the sign, and span 0.26 eV, or 118% of r²SCAN+rVV10's value."}, {"quantity": "that top less the same reaction's on the clean face, each from its own reactants apart, in its own cell and at its own best site, which needn't be the same one", "eV": {"r²SCAN+rVV10": -0.28, "HSE06-D3(BJ)": -0.31, "optB88-vdW": -0.36, "rev-vdW-DF2": -0.31}, "agreement": "The slab's 4 methods with dispersion agree on the sign, and span 0.08 eV, or 29% of r²SCAN+rVV10's value."}, {"quantity": "reaction energy with all the products on the surface, from the layer and the gas apart", "eV": {"r²SCAN+rVV10": -1.31, "HSE06-D3(BJ)": -1.39, "optB88-vdW": -1.18, "rev-vdW-DF2": -0.99}, "agreement": "The slab's 4 methods with dispersion agree on the sign, and span 0.40 eV, or 31% of r²SCAN+rVV10's value."}, {"quantity": "reaction energy with its last product in the gas, from the layer and the gas apart", "eV": {"r²SCAN+rVV10": -1.12, "HSE06-D3(BJ)": -1.25, "optB88-vdW": -1.02, "rev-vdW-DF2": -0.86}, "agreement": "The slab's 4 methods with dispersion agree on the sign, and span 0.39 eV, or 35% of r²SCAN+rVV10's value."}], "states": [{"state": "the reaction's top", "energy_eV": -1.21, "lengths_Å": {"H117–Cl171": 1.38, "Hf169–O104": 2.0, "O104–H117": 1.53, "Hf169–Cl171": 2.91}, "height_of_its_Hf_above_the_undisturbed_layer's_highest_heavy_atom_Å": -2.2, "other_changes_among_the_surface's_own_bonds": "Cu87–O103 and Cu95–O103 parted", "bonded_neighbours_Å": {"O104": "Cu88 1.89, Cu96 1.89, Hf169 2.00", "H117": "Cl171 1.38", "Cl171": "H117 1.38, Hf169 2.91"}, "bader_charges_e": {"O104": -1.24, "H117": 0.43, "Hf169": 2.53, "Cl171": -0.49}, "gap_eV": {"r²SCAN+rVV10": 1.11, "HSE06-D3(BJ)": 2.3}, "dipole_e_Å": -0.38}, {"state": "the products on the surface", "energy_eV": -1.31, "lengths_Å": {"H117–Cl171": 1.29, "Hf169–O104": 1.93, "O104–H117": 4.65, "Hf169–Cl171": 4.8}, "height_of_its_Hf_above_the_undisturbed_layer's_highest_heavy_atom_Å": -2.5, "other_changes_among_the_surface's_own_bonds": "Cu87–O103 and Cu95–O103 parted", "bonded_neighbours_Å": {"O104": "Cu96 1.85, Cu88 1.86, Hf169 1.93", "H117": "Cl171 1.29", "Hf169": "O104 1.93, O103 1.96, Cl173 2.36, Cl172 2.39, Cl170 2.84", "Cl171": "H117 1.29"}, "bader_charges_e": {"O104": -1.22, "H117": 0.33, "Hf169": 2.53, "Cl171": -0.36}, "gap_eV": {"r²SCAN+rVV10": 1.04, "HSE06-D3(BJ)": 2.17}, "dipole_e_Å": -0.65}, {"state": "the surface without what leaves", "energy_eV": -1.12, "lengths_Å": {"Hf169–O104": 1.92}, "height_of_its_Hf_above_the_undisturbed_layer's_highest_heavy_atom_Å": -2.6, "other_changes_among_the_surface's_own_bonds": "Cu87–O103 and Cu95–O103 parted", "bonded_neighbours_Å": {"O104": "Cu88 1.85, Cu96 1.85, Hf169 1.92", "Hf169": "O104 1.92, O103 1.97, Cl173 2.36, Cl172 2.37, Cl170 2.89"}, "bader_charges_e": {"O104": -1.22, "Hf169": 2.53}, "gap_eV": {"r²SCAN+rVV10": 1.06, "HSE06-D3(BJ)": 2.22}, "dipole_e_Å": -0.37}], "notes_on_the_results": {"doubts": ["Its saddle wasn't followed down to the reactants and the products.", "Bonds that the equation doesn't show have changed in the reaction's top (Hf169–Cl170 parted), and its energy includes that.", "Bonds that the equation doesn't show have changed in the products on the surface (Hf169–Cl170 parted), and its energy includes that.", "Bonds that the equation doesn't show have changed in the surface without what leaves (Hf169–Cl170 parted), and its energy includes that."]}}, {"sort": "scission of its Hf–Cl bond", "equation": "HfCl₄ → HfCl₃* + Cl*"}, {"sort": "an attack across the C–O bond that anchors the inhibitor", "equation": "O–[C₆H₁₁]* + HfCl₄ → O–HfCl₃* + [C₆H₁₁]Cl"}], "rates": {"celsius": [150, 250, 350], "gas_pressure_Pa": 10, "log10_collisions_with_a_site_per_second": [4.2, 4.1, 4.1], "the_whole_molecule": {"vibrations": "estimated", "entropy_of_adsorption_J_per_mol_K_at_250_C_and_1_bar": -177, "desorption": {"log10_prefactor_per_second_at_250_C": 17.1, "arrhenius_activation_energy_eV_at_250_C": {"r²SCAN+rVV10": 1.44, "rev-vdW-DF2": 0.96, "optB88-vdW": 1.23, "HSE06-D3(BJ)": 1.21}, "log10_rate_constant_per_second": {"r²SCAN+rVV10": [0.0, 3.3, 5.5], "rev-vdW-DF2": [5.6, 7.9, 9.3], "optB88-vdW": [2.5, 5.3, 7.2], "HSE06-D3(BJ)": [2.7, 5.5, 7.3], "spread": [5.6, 4.6, 3.8]}}, "log10_share_of_sites_taken_if_it_did_not_react": {"r²SCAN+rVV10": [0.0, -0.1, -1.4], "rev-vdW-DF2": [-1.5, -3.7, -5.3], "optB88-vdW": [0.0, -1.3, -3.2], "HSE06-D3(BJ)": [0.0, -1.4, -3.3], "spread": [1.5, 3.6, 3.9]}}, "reactions": [{"equation": "O–H* + HfCl₄ → O–HfCl₃* + HCl", "vibrations": "calculated and estimated", "over_its_transition_state_from_the_bound_molecule": {"log10_prefactor_per_second_at_250_C": 13.1, "arrhenius_activation_energy_eV_at_250_C": {"r²SCAN+rVV10": 0.21, "rev-vdW-DF2": 0.12, "optB88-vdW": 0.16}, "log10_rate_constant_per_second": {"r²SCAN+rVV10": [10.6, 11.1, 11.4], "rev-vdW-DF2": [11.7, 12.0, 12.2], "optB88-vdW": [11.2, 11.6, 11.8], "HSE06-D3(BJ)": ["at once", "at once", "at once"]}}, "log10_reverse_rate_constant_per_second": {"r²SCAN+rVV10": [12.1, 12.2, 12.4], "rev-vdW-DF2": [11.4, 11.7, 11.9], "optB88-vdW": [11.7, 11.9, 12.1], "HSE06-D3(BJ)": [11.6, 11.8, 12.0], "spread": [0.7, 0.5, 0.5]}, "desorption_of_its_by_product": "at once", "log10_chance_that_a_colliding_molecule_reacts_before_it_leaves": {"r²SCAN+rVV10": [0.0, 0.0, 0.0], "rev-vdW-DF2": [0.0, 0.0, 0.0], "optB88-vdW": [0.0, 0.0, 0.0], "HSE06-D3(BJ)": [0.0, 0.0, 0.0], "spread": [0.0, 0.0, 0.0]}, "log10_rate_per_site_per_second_if_it_were_the_only_reaction": {"r²SCAN+rVV10": [4.2, 4.1, 4.1], "rev-vdW-DF2": [4.2, 4.1, 4.1], "optB88-vdW": [4.2, 4.1, 4.1], "HSE06-D3(BJ)": [4.2, 4.1, 4.1], "spread": [0.0, 0.0, 0.0]}}, {"equation": "HfCl₄ → HfCl₃* + Cl*"}, {"equation": "O–[C₆H₁₁]* + HfCl₄ → O–HfCl₃* + [C₆H₁₁]Cl, where the inhibitor's group is in square brackets", "vibrations": "estimated", "over_its_transition_state_from_the_bound_molecule": {"log10_prefactor_per_second_at_250_C": 13.1, "log10_rate_constant_per_second": {"r²SCAN+rVV10": [-30.5, -22.2, -16.5], "rev-vdW-DF2": [-25.9, -18.5, -13.4], "optB88-vdW": [-26.7, -19.1, -13.9], "HSE06-D3(BJ)": [-32.0, -23.4, -17.5], "spread": [6.1, 4.9, 4.1]}}, "log10_rate_per_site_per_second_if_it_were_the_only_reaction": {"r²SCAN+rVV10": [-30.5, -22.3, -18.0], "rev-vdW-DF2": [-27.4, -22.2, -18.6], "optB88-vdW": [-26.7, -20.4, -17.1], "HSE06-D3(BJ)": [-32.1, -24.8, -20.8], "spread": [5.4, 4.4, 3.7]}}]}}, "run_times": ["annealing of the layer with the learned potential PET-MAD and D3(BJ), 2 runs (168 to 184 atoms): 1,034 to 1,365 s each on 16 vCPUs (AMD EPYC).", "search for the precursor's poses on the layer with the learned potential PET-MAD and D3(BJ), 2 runs (173 to 189 atoms): 831 to 1,240 s each on 16 vCPUs (AMD EPYC).", "search for the precursor's reaction in the layer with the learned potential PET-MAD and D3(BJ), 7 runs (173 to 189 atoms): 2,803 to 6,957 s each on 16 vCPUs (AMD EPYC, Intel Xeon).", "r²SCAN+rVV10 relaxation of a molecule in the DFT code, with the learned potential PET-MAD choosing the steps, 4 runs (2 to 18 atoms): 15 to 130 s each on 8 vCPUs (AMD EPYC, Intel Xeon).", "r²SCAN+rVV10 single point of a molecule in the DFT code, with a search for lower electronic states, 4 runs (2 to 18 atoms): 16 to 144 s each on 8 vCPUs (AMD EPYC, Intel Xeon).", "r²SCAN+rVV10 relaxation, with the learned potential PET-MAD choosing the steps, 26 runs (155 to 189 atoms): 31 to 1,383 s each on 16 vCPUs (AMD EPYC, Intel Xeon).", "anneals by molecular dynamics, and relaxations with a learned potential, and not DFT, 10 runs (173 to 189 atoms): 70 to 181 s each on one shared H100.", "r²SCAN+rVV10 single point, with a search for lower electronic states, 19 runs (155 to 189 atoms): 224 to 1,426 s each on 16 vCPUs (AMD EPYC, Intel Xeon).", "r²SCAN+rVV10 held relaxation, with the learned potential PET-MAD choosing the steps, 3 runs (189 atoms): 83 to 103 s each on 16 vCPUs (AMD EPYC, Intel Xeon).", "r²SCAN+rVV10 search for a saddle in the DFT code, with the learned potential PET-MAD choosing the steps, 8 runs (173 to 189 atoms): 128 to 891 s each on 16 vCPUs (AMD EPYC, Intel Xeon).", "rev-vdW-DF2 single point, with a search for lower electronic states, 2 runs (168 to 184 atoms): 285 to 309 s each on 16 vCPUs (Intel Xeon).", "optB88-vdW single point, with a search for lower electronic states, 2 runs (168 to 184 atoms): 105 to 366 s each on 16 vCPUs (AMD EPYC, Intel Xeon).", "HSE06-D3(BJ) single point, with a search for lower electronic states, 2 runs (168 to 184 atoms): 604 to 744 s each on 16 vCPUs (AMD EPYC).", "rev-vdW-DF2 single point of a molecule in the DFT code, with a search for lower electronic states, 4 runs (2 to 18 atoms): 15 to 80 s each on 8 vCPUs (AMD EPYC, Intel Xeon).", "optB88-vdW single point of a molecule in the DFT code, with a search for lower electronic states, 4 runs (2 to 18 atoms): 11 to 80 s each on 8 vCPUs (AMD EPYC, Intel Xeon).", "HSE06-D3(BJ) single point of a molecule in the DFT code, with a search for lower electronic states, 3 runs (2 to 18 atoms): 14 to 76 s each on 8 vCPUs (AMD EPYC, Intel Xeon).", "rev-vdW-DF2 single points on 10 structures in the DFT code, with a search for lower electronic states (189 atoms): 3,303 s on 16 vCPUs (Intel Xeon).", "optB88-vdW single points on 10 structures in the DFT code, with a search for lower electronic states (189 atoms): 1,597 s on 16 vCPUs (Intel Xeon).", "HSE06-D3(BJ) single points on 10 structures in the DFT code, with a search for lower electronic states (189 atoms): 7,947 s on 16 vCPUs (AMD EPYC).", "r²SCAN+rVV10 force constants by finite differences in the DFT code, 4 runs (168 to 189 atoms): 340 to 959 s each on 16 vCPUs (AMD EPYC, Intel Xeon).", "r²SCAN+rVV10 force constants by finite differences in the DFT code (5 atoms): 127 s on 8 vCPUs (AMD EPYC).", "HSE06-D3(BJ) single point of a molecule in the DFT code, with a search for lower electronic states (18 atoms): 39 s on 16 vCPUs (Intel Xeon).", "rev-vdW-DF2 single points on 8 structures in the DFT code, with a search for lower electronic states (173 atoms): 1,587 s on 16 vCPUs (Intel Xeon).", "optB88-vdW single points on 8 structures in the DFT code, with a search for lower electronic states (173 atoms): 2,582 s on 16 vCPUs (Intel Xeon).", "HSE06-D3(BJ) single points on 8 structures in the DFT code, with a search for lower electronic states (173 atoms): 5,533 s on 16 vCPUs (AMD EPYC)."]}